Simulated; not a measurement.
{"property": "adsorption energy", "adsorbate": "SiMe3Cl", "adsorbate_name": "chlorotrimethylsilane", "adsorbate_formula": "C3H9ClSi", "surface": "a free monolayer of WS₂", "series": ["Adsorption of trimethylsilyl compounds, Me3SiX, on a free monolayer of WS₂, changing the group X", "Adsorption of the methylchlorosilanes on a free monolayer of WS₂, changing the number of Cl", "Adsorption of SiMe3Cl on layered materials, changing the material"], "definition": "The energy of the slab with one adsorbate, less those of the relaxed clean slab and the free adsorbate, so that a negative one means binding. It has no zero-point, thermal or spin–orbit term.", "method": "Plane-wave PAW DFT, with a dipole correction and Gaussian smearing of 0.01 eV, extrapolated to none. r²SCAN+rVV10 relaxed the slabs at a cutoff of 570 eV with a shifted 2×2 mesh. rev-vdW-DF2, RPBE-D3, HSE06-D3 and ωB97M-V are self-consistent single points on those structures, at 510 eV (570 for ωB97M-V). D3 is the dftd3 library's, with zero damping for RPBE and Becke–Johnson damping for HSE06. The free adsorbate is in a box, at Γ, relaxed from a conformer that the learned potential OrbMol chose. The DFT code's cutoffs are the middle of a smooth edge, and its single points have its search for lower electronic states. The slab's runs have no spin, and that with the adsorbate was tested for a magnetic state.", "slab": "The sheet has the bulk crystal's lattice, and one atom is held so that it can't drift. Its cell has 32 S and 16 W, and one adsorbate on one side, which is 0.72 per nm².", "search": "The learned potential PET-MAD with D3 and another learned potential proposed poses from 240 starts and 48 further moves. DFT took a few steps in 10 trials, and went on to relax 4. The search was for the whole molecule, and didn't look for its reactions, whose products may lie much lower. Starts were put in contact, so a barrier may lie between the gas and a structure here.", "known_errors": "Against 9 measured energies of hydrocarbons, N₂ and CO on graphite or graphene, r²SCAN+rVV10 passed our check. It missed them by 0.01 eV on average (3% of their mean), and changes between like cases by 0.02 eV (7%). The other methods' errors in the energies were 6% in rev-vdW-DF2 and 6% in RPBE-D3. None of those adsorbates had Cl or Si, so this case counts as unchecked. In 76 adsorptions of molecules on silicon and, less often, its oxide and nitride, mostly weak ones, the mean differences from our values corrected to CCSD(T) were 8% (0.05 eV) for r²SCAN+rVV10, 10% for rev-vdW-DF2, 12% for ωB97M-V, 15% for RPBE-D3 and 17% for HSE06-D3. In 70 random cases, two searches that were at least as thorough as this one differed by over 0.05 eV in five (by up to 1.2 eV, or about 50%), and in a sixth only one of them found a minimum with the molecule whole. So a lower structure is missed in a few per cent or more. In 25 cases, 1.3 to 2 times the area moved the energy by 0.02 eV on average (1%), and 0.19 at most. In 27 cases on nine crystalline faces, a slab half as thick again moved it by 0.01 eV on average (1%) and 0.08 at most, but on rutile TiO₂(110) the thickness moved it by up to 0.3 eV (12%).", "adsorption_energy_eV": {"r²SCAN+rVV10": -0.36, "rev-vdW-DF2": -0.36, "RPBE-D3": -0.45, "HSE06-D3": -0.6, "ωB97M-V": -0.46}, "agreement": "The 5 functionals agree on the sign. They span 0.24 eV, or 67% of r²SCAN+rVV10's value.", "in_r²SCAN+rVV10": {"geometry": {"about": "A bond here is a distance within 0.4 Å of the sum of two covalent radii, or 0.3 Å with H.", "binding": "No atom of it is within bonding distance of the surface, and it has no ordinary hydrogen bond.", "pair_that_comes_nearest_to_a_bond_ang": {"adsorbate H to surface S": 2.97}, "height_of_its_lowest_Cl_over_the_outermost_S_ang": 3.26, "largest_move_in_the_slab_but_for_H_ang": {"S": 0.01}, "shortest_distance_to_its_periodic_images_ang": 7.81}, "parts_of_the_energy_eV": {"straining_the_slab": 0.0, "straining_the_adsorbate": 0.0, "joining_the_two_in_those_shapes": -0.36}, "rVV10's_term_within_the_whole_eV": -0.29, "bader_charges_e": {"net_on_the_adsorbate's_atoms": 0.0}, "dipole_of_the_free_adsorbate_debye": 2.26, "shift_of_the_vacuum_level_on_adsorption_eV": -0.27, "structure": {"about": "In Å, from the slab's nearest atom, with z along the outward normal.", "cell_ang": [[12.682, 0.0, 0.0], [-6.341, 10.983, 0.0], [0.0, 0.0, 24.0]], "adsorbate": ["Si -1.56 -0.87 4.07", "C -1.72 -0.95 5.92", "H -0.87 -0.46 6.40", "H -2.63 -0.46 6.26", "H -1.76 -1.99 6.27", "C -1.59 0.88 3.46", "H -0.73 1.44 3.86", "H -1.53 0.92 2.37", "H -2.50 1.40 3.76", "C -0.05 -1.78 3.48", "H 0.01 -1.77 2.39", "H 0.86 -1.32 3.87", "H -0.06 -2.83 3.80", "Cl -3.22 -1.84 3.26"], "nearest_atoms_of_the_slab": ["S 0.00 0.00 0.00", "S -1.59 2.75 0.00", "S 1.59 -2.75 0.00", "S -3.17 0.00 0.01", "S -1.59 -2.75 0.01", "S -4.76 -2.75 0.01", "W -1.59 0.92 -1.56", "W 0.00 -1.83 -1.56", "S 1.58 2.75 0.00", "S 3.17 0.00 0.00"]}}, "orbital_levels_from_the_vacuum_eV": {"about": "A thin slab's edges differ from a thick crystal's, and may be those of either face. An empty level within 1.2 eV of the vacuum is left out.", "r²SCAN+rVV10": {"clean_slab_over_the_whole_zone": {"highest_filled": -5.95, "lowest_empty": -3.98}, "free_adsorbate": {"highest_filled": -7.3}, "clean_slab_on_the_mesh": {"highest_filled": -6.01, "lowest_empty": -3.9}, "with_the_adsorbate_on_the_mesh": {"highest_filled": -5.72, "lowest_empty": -3.62, "shares_of_those_on_the_adsorbate": [0.01, 0.0]}}, "HSE06": {"clean_slab_over_the_whole_zone": {"highest_filled": -6.12, "lowest_empty": -3.79}, "free_adsorbate": {"highest_filled": -7.95}, "clean_slab_on_the_mesh": {"highest_filled": -6.19, "lowest_empty": -3.69}, "with_the_adsorbate_on_the_mesh": {"highest_filled": -5.93, "lowest_empty": -3.44, "shares_of_those_on_the_adsorbate": [0.0, 0.0]}}}, "runs_below": "They are those on the slab with its adsorbate, and any that ran out of memory. The references' had like inputs, and are left out with their warnings. The first steps were stopped after six on purpose, which the DFT code can call a failure.", "run_times": ["relaxations with a learned potential, and not DFT (62 atoms): 30 s on one shared H100.", "search for poses with the learned potential PET-MAD-S 1.6.0 and D3 (62 atoms): 789 s on 16 vCPUs (AMD EPYC).", "r²SCAN+rVV10 first steps from several poses in the DFT code, 3 runs (62 atoms): 278 to 721 s each on 8 vCPUs (AMD EPYC).", "r²SCAN+rVV10 relaxation, 4 runs (62 atoms): 72 to 92 s each on 8 vCPUs (AMD EPYC, Intel Xeon).", "r²SCAN+rVV10 single point, 2 runs (62 atoms): 257 to 311 s each on 8 vCPUs (AMD EPYC).", "rev-vdW-DF2 and RPBE single points (62 atoms): 71 s on 8 vCPUs (AMD EPYC).", "HSE06 single point (62 atoms): 17 s on one H200.", "ωB97M-V single point (62 atoms): 47 s on one H200."]}